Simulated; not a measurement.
{"formula": "Fr2TlFeO4", "space_group": "I-4", "property": "electric field gradients and quadrupole couplings", "method": {"name": "r²SCAN+U (U = 2.5 eV on Fe)", "program": "dft", "known_error": "In our tests on 74 crystals, none a known magnet or with a U, 83 quadrupole couplings lay typically 10% from the measured ones, but small ones can be far off, and in four salts with nearly degenerate d orbitals Fe's Mössbauer splittings were mostly 1.6 to 3 times too large."}, "notes": ["The gradients are for atoms at rest. Vzz is the tensor's principal value of largest size. A coupling is the size of eQVzz/h, for the isotope's tabulated quadrupole moment Q (Stone, IAEA, INDC(NDS)-0833, 2021). A site's number counts its element's sites in the structure's order.", "Spin–orbit coupling is left out, which can move the gradients at and beside Tl. In our tests it moved some heavy elements' by next to nothing, and Bi's in Bi₂Se₃ by over half.", "We haven't compared a gradient at Fr1, Fr2 and Tl with measurement, so the known error doesn't cover it.", "The gradients are those of the magnetic state, whose order, uneven filling of the orbitals or slight distortion can give a site a gradient or an asymmetry that the structure's symmetry forbids. Where it makes a site's atoms differ, the largest is given. An NQR line leaves out the hyperfine field of that order, which would split it.", "The remaining notes are on the crystal's structure and ground state.", "Nearly all the compounds of Fr from which the hull is built are copies of like elements' compounds, so a missing competing phase is likelier than usual.", "In our tests on oxides, the gap in r²SCAN with a U missed measured ones by 0.5 eV on average, and was about as often too wide as too narrow.", "r²SCAN+U can choose the wrong magnetic order, or give one to a crystal that really has none."], "structure": {"cell": {"a": 6.358, "c": 8.384}, "sites": [["Fr", "2a", 0, 0, 0], ["Fr", "2c", 0, 0.5, 0.25], ["Tl", "2b", 0, 0, 0.5], ["Fe", "2d", 0, 0.5, 0.75], ["O", "8g", 0.1063, 0.2729, 0.6305]], "relaxed_in": "r²SCAN+U (U = 2.5 eV on Fe)", "starting_structure": "a guess, made by putting other elements into another crystal's structure, with its cell estimated from like compounds, by learned potentials and a fit to DFT's volumes"}, "values": {"sites": {"Fr1": {"Vzz_1e21_V_per_m2": 13.1, "asymmetry": 0.0}, "Fr2": {"Vzz_1e21_V_per_m2": 2.21, "asymmetry": 0.0}, "Tl": {"Vzz_1e21_V_per_m2": 11.6, "asymmetry": 0.0}, "Fe": {"Vzz_1e21_V_per_m2": 2.18, "asymmetry": 0.0}, "O": {"Vzz_1e21_V_per_m2": 9.72, "asymmetry": 0.12, "Vzz_axis": "at 34° to its shortest bond (to Fe)", "isotope": "17O", "quadrupole_coupling_size_MHz": 6.02, "highest_NQR_line_MHz": 1.8}}}, "ground_state": {"method": "r²SCAN+U", "program": "dft", "energy_above_hull_meV_per_atom": 32, "magnetic_order": "antiferromagnetic"}, "notes_on_the_results": {"notes": ["Among the atoms of O, Vzz lies along 4 different directions.", "By Löwdin's projections, O's p orbital along the axis of Vzz holds 1.54 electrons, and the two across it 1.81 each on average. These counts move charge from anions to cations, so they compare only between sites with like neighbours, and to about 0.03 electron. In our tests such counts followed large changes of a gradient, but not always those of about 10%."]}, "run_times": {"this_property": ["r²SCAN+U single point with electric field gradients (16 atoms, 108 k-points, spin-polarised): 11 s on 16 vCPUs (AMD EPYC).", "r²SCAN+U single point (16 atoms, 108 k-points, spin-polarised): 15 s on 16 vCPUs (AMD EPYC).", "Together these used 6.9 vCPU-minutes."]}}